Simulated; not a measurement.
{"formula": "C4H12AlN", "space_group": "P2_1/c", "property": "refractive index and optical absorption", "method": {"name": "r²SCAN+rVV10 by independent particles, moved to HSE06's gap, without excitons, local fields, phonons or spin–orbit coupling", "program": "dft", "known_error": "In our tests on three crystals of molecules or rare-gas atoms the refractive index was 6 to 9% too high, partly because their relaxed cells are denser than the measured ones."}, "notes": ["The onsets rest on HSE06's gap, which is too narrow in such crystals, and leave out excitons, which lower a real edge and so take back much of that error, or reverse it. In our two tests, that gap lay 0.3 and 0.4 eV above the measured edge of absorption.", "Coordinates of k are in the reciprocal axes of the conventional cell.", "The remaining notes are on the crystal's structure and ground state.", "In a crystal of molecules, the gap in r²SCAN+rVV10 was typically 35 to 45% narrower than by G₀W₀ in our tests."], "structure": {"cell": {"a": 7.145, "b": 12.754, "c": 6.946, "beta": 86.08}, "sites": [["N", "4e", 0.134, 0.0052, 0.1347], ["H", "4e", 0.0405, 0.6301, 0.7839], ["H", "4e", 0.0998, 0.6871, 0.415], ["H", "4e", 0.1373, 0.1877, 0.3518], ["H", "4e", 0.1247, 0.5322, 0.9334], ["H", "4e", 0.266, 0.5152, 0.2283], ["H", "4e", 0.2556, 0.1408, 0.0116], ["H", "4e", 0.3395, 0.6835, 0.9057], ["H", "4e", 0.3779, 0.2163, 0.3005], ["H", "4e", 0.3119, 0.1056, 0.4413], ["H", "4e", 0.369, 0.6674, 0.653], ["H", "4e", 0.4188, 0.0547, 0.1036], ["H", "4e", 0.4549, 0.571, 0.8086], ["Al", "4e", 0.1167, 0.5636, 0.3851], ["C", "4e", 0.1513, 0.5715, 0.7944], ["C", "4e", 0.2756, 0.1528, 0.3181], ["C", "4e", 0.2792, 0.0891, 0.1332], ["C", "4e", 0.3404, 0.6258, 0.7897]], "relaxed_in": "r²SCAN+rVV10", "starting_structure": "a measured one from the Crystallography Open Database"}, "values": {"refractive_index_at_long_wavelengths": 1.57, "electronic_permittivity": 2.47, "refractive_index_at_589_nm": 1.59, "birefringence_at_long_wavelengths": 0.003, "birefringence_at_589_nm": 0.003, "abbe_number": 53, "onset_of_direct_absorption_at_1_per_μm_eV": 6.69, "onset_above_band_gap_eV": 0.19, "onset_of_direct_absorption_at_10_per_μm_eV": 7.14, "direct_absorption_at_589_nm_per_μm": 0, "efficiency_of_an_ideal_solar_cell_0.5_μm_thick_by_direct_absorption_percent": 0.0}, "ground_state": {"method": "r²SCAN+rVV10", "program": "dft", "energy_above_hull_meV_per_atom": 216, "magnetic_order": "none"}, "notes_on_the_results": {"notes": ["Every transition is moved up by 0.95 eV, which makes the least direct gap 6.68 eV, as in HSE06. The band gap in HSE06 is 6.50 eV, and without phonons nothing is absorbed between the two.", "The transition across r²SCAN+rVV10's least direct gap, at a point near k = (0.17, 0.06, 0.17), is weak: its Kane energy 2|p|²/m is 0.22 eV, as a mean over polarisations. That is summed over the 2 transitions within about 0.03 eV of the lowest. The first transition at that point whose mean Kane energy is 1 eV or more lies 1.03 eV higher.", "Some polarisation reaches 1 per μm at 6.68 eV, and at 6.81 eV all of them do, a spread of 0.13 eV. The first polarisation lies at 39° from c and the last along b, 90° apart.", "Up to 14 eV, the mean ε₂, smoothed by 0.1 eV, has peaks of 2.1 at 8.6 eV and 3.1 at 11.8 eV.", "The remaining notes are on the crystal's structure and ground state.", "Its volume ends 10% smaller than in the measured structure from which it began. The calculation leaves out thermal and zero-point expansion."]}, "run_times": {"this_property": ["HSE06 single point with band energies (72 atoms, 8 k-points, bands at 6 k-points): 37 s on 16 vCPUs (Intel Xeon).", "r²SCAN+rVV10 single point with independent-particle optics (72 atoms, 36 k-points, 18-point k-mesh for the optics, 243 bands, k·p interpolation between the k-points): 51 s on 16 vCPUs (AMD EPYC).", "r²SCAN+rVV10 single point with independent-particle optics (72 atoms, 36 k-points, 1 k-point for the optics, 119 empty bands): 34 s on 16 vCPUs (Intel Xeon).", "Together these used 33 vCPU-minutes."]}}